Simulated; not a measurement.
{"material": "AlN with Sb on 25% of the cation sites, stress-free", "series": ["AlN with 12 X on cation sites, in a cell of 48 formula units, stress-free: the element X changes", "AlN with n Sb on cation sites, in a cell of 48 formula units, stress-free: the number n changes"], "method": "Plane-wave PAW DFT in our DFT code, with static nuclei, in a neutral periodic cell of 48 formula units, Al36Sb12N48. Structures were searched with the learned potential PET-MAD, which also proposed the steps, and relaxed on r²SCAN+rVV10's forces at the k-point (¼, ¼, ¼). Values in r²SCAN, PBEsol and LDA are each relaxed again in that functional, on its own lattice, and HSE06's are single points on the r²SCAN+rVV10 structures. Energies, gaps and charges are taken on four k-points that include Γ, after a search for lower electronic states, which also tries spin in the main method, and in the others if the gap is narrow. A gap is between the last filled and the first empty level there, a defect's included. The smooth cutoff is centred at 570 eV, or 510 eV in HSE06. The cell's size and c/a are free, and it keeps its hexagonal shape. The cations are in one fixed quasi-random arrangement. Coordinations are Hoppe's effective ones, with their weighted bond lengths. The dopants' and vacancies' sites aren't searched again in the reversed state, so it can differ in energy.", "known_errors": ["The checks against measurements give mean differences, for r²SCAN+rVV10 unless another method is named. Our marks were set beforehand. A value's is in brackets, and changes between compositions or stresses have to be within 50% of their size, with 80% going the right way.", "The polarisation, against the remanent one of AlScN, AlBN, AlYN, AlGdN, GaScN and ZnMgO films: 7% off on 15 values (mark 10%); the changes are 37% off; 6 of 6 go the right way. This met our marks.", "The steepest slope of a uniform reversal's energy against its polarisation, in stress-free cells, against alloy films' coercive fields: 4.0 times as large on 9 values (mark 50%). This missed our marks. In clamped AlScN it's 6 times. Films switch by nuclei and moving walls.", "That slope's relative changes, against those of coercive fields: the changes are 39% off; 12 of 14 go the right way. This met our marks.", "Barriers have no measured values. Other dopants weren't checked, nor the effects of vacancies.", "VASP's r²SCAN+rVV10 differs by 1% on 6 barriers (of 228 meV per formula unit on average).", "In undoped crystals, on 24 barriers (of 409 meV per formula unit on average), the differences from the RPA are 3% for r²SCAN+rVV10, 4% for r²SCAN, 8% for PBEsol, 4% for LDA and 2% for HSE06.", "The free path is searched twice, the second time harder, and the lower sound one is kept. ", "Our DFT code warns that the Berry phases' mesh is coarse, but 2×2×4 k-points changed 7 polarisations by 0.2% at most.", "Another quasi-random arrangement of the dopants changed 12 uniform barriers by 4% on average, and 19 meV per formula unit at most."], "starting_state": {"r²SCAN+rVV10": {"a_A": 3.25, "c_A": 5.17, "c_over_a": 1.591, "mean_u": 0.3804, "least_and_most_buckling_of_a_column_A": [0.04, 0.88], "volume_per_cation_site_A3": 23.65, "by_element": {"Al": {"coordination": 4.0, "bond_A": 1.914, "bader_charge_e": 2.49}, "Sb": {"coordination": 3.2, "bond_A": 2.131, "bader_charge_e": 1.49}, "N": {"coordination": 3.6, "bond_A": 1.939, "bader_charge_e": -2.24}}}, "gap_eV": {"r²SCAN+rVV10": 1.08, "HSE06": 1.51}}, "uniform_reversal": {"by the layered hexagonal structure": {"motion": "Each buckled layer flattens, and buckles the other way.", "no_band_to_a_reversed_state": "In r²SCAN+rVV10 the reversed state stayed reversed, but distorted past our own limit of 0.40 Å rms. It ended with a mean buckling of 0.65 Å the reversed way, 0 columns flat, and its atoms 0.47 Å rms sideways from their sites."}}, "run_times": ["one route's r²SCAN+rVV10 relaxations and elastic bands in our DFT code, with starts and steps from PET-MAD (96 atoms): 1,438 s on 8 vCPUs (Intel Xeon).", "r²SCAN+rVV10 single points in our DFT code, with a search for lower electronic states and Bader charges (96 atoms): 405 s on 8 vCPUs (Intel Xeon).", "the phases, bands and saddle relaxed again in r²SCAN, in our DFT code, with steps from PET-MAD (96 atoms): 157 s on 8 vCPUs (AMD EPYC).", "r²SCAN single points in our DFT code, with a search for lower electronic states (96 atoms): 37 s on 8 vCPUs (Intel Xeon).", "the phases, bands and saddle relaxed again in PBEsol, in our DFT code, with steps from PET-MAD (96 atoms): 227 s on 8 vCPUs (Intel Xeon).", "PBEsol single points in our DFT code, with a search for lower electronic states (96 atoms): 89 s on 8 vCPUs (Intel Xeon).", "the phases, bands and saddle relaxed again in LDA, in our DFT code, with steps from PET-MAD (96 atoms): 225 s on 8 vCPUs (Intel Xeon).", "LDA single points in our DFT code, with a search for lower electronic states (96 atoms): 132 s on 8 vCPUs (Intel Xeon).", "HSE06 single points in our DFT code, with a search for lower electronic states (96 atoms): 1,646 s on 16 vCPUs (Intel Xeon 6975P-C)."]}